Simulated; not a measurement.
{"formula": "NpB4", "space_group": "P4/mbm", "property": "Mössbauer parameters", "of": {"nucleus": "237Np"}, "method": {"name": "r²SCAN", "program": "dft", "known_error": "In our tests its isomer shifts missed 6 measured ones by 6 mm/s on average, of a range of 92."}, "notes": ["The parameters are for atoms at rest. They are calculated with harder PAW data than usual. Velocities are for the γ ray of 59.54 keV. The coupling is eQVzz, for the ground level's tabulated quadrupole moment Q of +3886 mb (Stone, IAEA, INDC(NDS)-0833, 2021).", "The isomer shift is against NpAl₂, from the density at the nucleus by a straight line that is fitted to the measured shifts of 6 sites. So few sites, of which only one is in a metal, make the known error itself unsure. The one of Np(VI) was missed by 16 mm/s when it was left out of the fit. We haven't compared this nucleus's calculated couplings with measured ones.", "Spin–orbit coupling is left out, which can move the gradients at and beside Np. In our tests it moved some heavy elements' by next to nothing, and Bi's in Bi₂Se₃ by over half.", "The gradients are those of the magnetic state, whose order, uneven filling of the orbitals or slight distortion can give a site a gradient or an asymmetry that the structure's symmetry forbids.", "The remaining notes are on the crystal's structure and ground state.", "A partly filled 5f shell has several states in r²SCAN, and a calculation can end in one that is up to 0.1 eV per atom above the lowest, with another gap and another ranking of the magnetic orders. In our tests, r²SCAN's volumes for metals with moments on uranium, plutonium or americium ran from 6% too small to 15% too large.", "The ground state's moments on neptunium are the spins alone, without the orbital moments that spin–orbit coupling brings. The real moments on neptunium, and their order, may be quite different, and in many such metals they vanish.", "DFT can miss strong correlation in the 5f bands of neptunium, so the real states at the Fermi level may be quite different.", "r²SCAN can give a metal moments that are too large, or that the real one lacks, and can choose the wrong order."], "structure": {"cell": {"a": 7.129, "c": 4.056}, "sites": [["Np", "4g", 0.1831, 0.6831, 0], ["B", "4e", 0, 0, 0.2021], ["B", "4h", 0.4127, 0.9127, 0.5], ["B", "8j", 0.0397, 0.1759, 0.5]], "relaxed_in": "r²SCAN", "starting_structure": "a calculated one from the Materials Project"}, "values": {"sites": {"Np": {"isomer_shift_mm_per_s": 15, "quadrupole_coupling_mm_per_s": null}}}, "ground_state": {"method": "r²SCAN", "program": "dft", "energy_above_hull_meV_per_atom": 0, "magnetic_order": "antiferromagnetic"}, "notes_on_the_results": {"notes": ["At Np the calculation gives a quadrupole coupling eQVzz of +34.75 mm/s, from Vzz = +17.8 at right angles to c and η = 0.29, with Vzz in 10²¹ V/m².", "No quadrupole coupling is given as a value, since the f shell may be partly filled, and this calculation can't be relied on for which of its orbitals are filled.", "No hyperfine field is given, since at Np it usually comes mostly from the 5f electrons' orbital moment, which needs spin–orbit coupling."]}, "run_times": {"this_property": ["r²SCAN single point with electric field gradients, 2 runs (40 atoms, spin-polarised, 800 eV cutoff): 1.9 min (128 k-points) and 2.3 min (250 k-points) on 16 vCPUs (AMD EPYC)."]}}